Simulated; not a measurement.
{"formula": "LaScO3", "space_group": "Pnma", "property": "an insulator's quasiparticle gap, as photoemission measures it", "method": {"name": "G₀W₀, starting from the crystal as relaxed in r²SCAN", "program": "dft", "settings": {"start": "PBE"}, "as_run": ["G₀W₀ from PBE, by the DFT code, on the structure that r²SCAN relaxed in the DFT code, with the screening's full dependence on frequency and without spin–orbit coupling or phonons. G₀W₀'s gap includes the effect of the self-energy's off-diagonal terms."], "by_quantity": ["band gap, least direct gap: G₀W₀ from PBE"], "in_general": "One step of many-body perturbation theory corrects a starting functional's band edges for screened exchange and correlation. Excitons, phonons and spin–orbit coupling, which usually lower absorption edges, are left out. Started from r²SCAN it averaged 0.1 eV above 24 simple solids' measured gaps, and started from HSE06 0.3, scattering by 0.2. Those tests extrapolated the basis, where this calculation takes the DFT code's correction for it, and their errors needn't hold where compact d or f levels form a band edge. None of these tests had the self-energy's off-diagonal terms. The DFT code calculates the quasiparticle levels. Our own scripts extrapolate them in k-points, apply the DFT code's correction for the incomplete basis and the effect of its off-diagonal terms, interpolate the corrections onto the crystal's denser bands, and for heavy atoms may estimate spin–orbit coupling from its effect in r²SCAN.", "caveats": ["One step of GW depends on its start. From PBE it usually leaves gaps too narrow, most with shallow filled d levels, or where it more than doubles PBE's gap."]}, "caution": "Some of these results are doubtful; see the notes after them.", "structure": {"cell": {"a": 5.796, "b": 8.097, "c": 5.678}, "sites": [["La", "4c", 0.0438, 0.25, 0.4891], ["Sc", "4a", 0, 0, 0], ["O", "4c", 0.4679, 0.25, 0.598], ["O", "8d", 0.2042, 0.5522, 0.7043]], "relaxed_in": "r²SCAN", "starting_structure": "a measured one from the Crystallography Open Database"}, "values": {"band_gap_by_G₀W₀_from_PBE_in_eV": 6.28, "least_direct_gap_by_G₀W₀_from_PBE_in_eV": 6.28, "excess_of_the_least_direct_gap_over_the_band_gap_by_G₀W₀_from_PBE_in_eV": 0}, "notes_on_the_results": {"notes": ["G₀W₀ from PBE, by the DFT code, on the structure that r²SCAN relaxed in the DFT code, with the screening's full dependence on frequency and without spin–orbit coupling or phonons. G₀W₀'s gap includes the effect of the self-energy's off-diagonal terms.", "Band gap by G₀W₀: 6.28 eV, direct, at Γ. Other k-points, in another valley or along a flat band, lie so near an edge in energy that whether the gap is direct is too close to tell. Taken at face value, the valence band is 0.02 eV lower at a point near k = (0.09, 0, 0.24) than at Γ, and the conduction band is 0.04 eV higher at a point near k = (0.13, 0.04, 0.21) than at Γ. Here k is in the reciprocal axes of the conventional cell.", "In PBE, G₀W₀'s two edge states lie 3.93 eV apart. With bare exact exchange in place of PBE's exchange and correlation they would lie 17.6 eV apart, so screening and the bands' mixing together take back 11.3 eV. The quasiparticles' weights Z are 0.75 at the top and 0.78 at the bottom.", "Convergence: 27 k-points, with the screening and the empty bands cut off at 100 eV, give an unconverged 6.67 eV between the two states that form the edges once the basis is corrected, but before the bands mix. Extrapolating the mesh, from 8 and 27 points, changes that by 0.00 eV. The DFT code's own correction for the incomplete basis, taken from two further runs on that finer mesh, one without it and one with it and with the program's own choice of bands and screening cutoff, changes it by −0.04 eV. The self-energy's off-diagonal terms, which let the bands mix, are from one more run on that mesh, with more bands, and change the gap by −0.35 eV. The numerical error is about ±0.26 eV, mostly from the basis. That error's share from the basis isn't measured for this crystal, but is taken as 40% of the correction, and at least 0.25 eV. That of the mixing is taken as 1% of the gap.", "PBE can mix the empty f levels of La with the d levels, which the off-diagonal terms can undo. The weights Z, the gaps between the same states and any remark on the bands' order are for the states before they mix. The compact f levels of La converge very slowly with the basis in GW, so where they form a band edge, the gap rests on the DFT code's correction for that basis, and may be off by a few tenths of an eV. Spin–orbit coupling changes r²SCAN's gap by under 0.02 eV.", "The self-energy's off-diagonal terms, which G₀W₀ usually leaves out, are included here. They change its band gap by −0.35 eV, and that figure may be off by an amount that isn't measured for this crystal."], "on_the_method": {"caveats": ["PBE can mix the empty f levels of La with the d levels, which the off-diagonal terms can undo. The weights Z, the gaps between the same states and any remark on the bands' order are for the states before they mix. The compact f levels of La converge very slowly with the basis in GW, so where they form a band edge, the gap rests on the DFT code's correction for that basis, and may be off by a few tenths of an eV.", "The self-energy's off-diagonal terms, which G₀W₀ usually leaves out, are included here. They change its band gap by −0.35 eV, and that figure may be off by an amount that isn't measured for this crystal.", "The numerical error is about ±0.26 eV, mostly from the basis. That error's share from the basis isn't measured for this crystal, but is taken as 40% of the correction, and at least 0.25 eV. That of the mixing is taken as 1% of the gap."], "uncertainty_of_the_calculation": {"band gap": "0.26 eV"}}}, "run_times": {"this_calculation": ["G₀W₀@PBE quasiparticle energies with their ground state (20 atoms, 8 k-points, 685 bands, 100 eV screening cutoff): 5.2 min on 4 vCPUs (AMD EPYC).", "G₀W₀@PBE quasiparticle energies with their ground state (20 atoms, 3×3×3 k-mesh, 685 bands, 100 eV screening cutoff): 9.6 min on 16 vCPUs (AMD EPYC).", "G₀W₀@PBE quasiparticle energies without the basis correction, with their ground state (20 atoms, 3×3×3 k-mesh, 685 bands, 100 eV screening cutoff): 2.0 min on 4 vCPUs (Intel Xeon).", "G₀W₀@PBE quasiparticle energies with the basis correction, with their ground state (20 atoms, 3×3×3 k-mesh, 512 bands, 100 eV screening cutoff): 1.7 min on 4 vCPUs (Intel Xeon).", "G₀W₀@PBE quasiparticle energies with the basis correction and off-diagonal terms, with their ground state (20 atoms, 3×3×3 k-mesh, 623 bands, 100 eV screening cutoff): 11 min on 4 vCPUs (Intel Xeon).", "r²SCAN single point with band energies (20 atoms, 36 k-points, bands at 8 k-points): 12 s on 4 vCPUs (AMD EPYC).", "r²SCAN+SOC single point with band energies (20 atoms, 36 k-points, with a search for the band edges over many further k-points): 24 s on 16 vCPUs (AMD EPYC).", "Together these used 4.0 vCPU-hours."]}}